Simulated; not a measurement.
{"formula": "Zr2Au", "space_group": "I4/mmm", "property": "vacancy", "of": {"defect": "Au vacancy", "charge": 0}, "method": {"name": "r²SCAN supercell, relaxed in a fixed cell", "program": "dft", "known_error": "In 25 pure metals the vacancy's energy was 0.3 eV from the measured one on average and up to 1.1 eV off; no alloy or metallic compound was checked, and of magnetic compounds only two oxides, whose O vacancies were 0.3 and 0.9 eV too high."}, "notes": ["It is in a supercell of 48 atoms that repeats every 9.3 Å.", "In the compound the chemical potential of Au is at most its element's, and wherever it is lower, the vacancy costs less by as much.", "The values leave out spin–orbit coupling."], "caution": "The crystal's structure or ground state is in some doubt; see the notes after the results.", "values": {"formation_energy_with_its_atom_put_in_its_element_eV": 2.06, "the_same_with_no_atom_moved_eV": 2.17, "element_as": "fcc Au (space group Fm-3m)", "change_of_net_moment_muB": 0.0}, "structure": {"cell": {"a": 3.297, "c": 11.667}, "sites": [["Zr", "4e", 0, 0, 0.3402], ["Au", "2a", 0, 0, 0]], "relaxed_in": "r²SCAN", "starting_structure": "a measured one from the Crystallography Open Database"}, "ground_state": {"method": "r²SCAN", "program": "dft", "energy_above_hull_meV_per_atom": 0, "magnetic_order": "none"}, "notes_on_the_results": {"notes": ["Relaxing moves the nearest atoms: 8 Zr by 0.06 Å inwards; 4 Au by 0.01 Å outwards.", "A learned potential (PET-OMat) gave DFT its first guess, and found no other low minimum by pushing the atoms around this vacancy.", "The remaining notes are on the crystal's structure and ground state.", "Learned potentials relaxed some other structures of this formula and put them higher, and DFT didn't calculate them, so one may still be lower."]}, "run_times": {"this_property": ["The learned potential PET-OMat, relaxations of a supercell with a vacancy (47 atoms, 1 defect position): 23 s on 16 vCPUs (AMD EPYC).", "r²SCAN relaxation in a fixed cell, 2 runs (3×3×3 k-mesh, 4 steps): 19 s (48 atoms) and 28 s (47 atoms) on 16 vCPUs (AMD EPYC).", "r²SCAN single point, 5 runs: from 13 s (47 atoms, 3×3×3 k-mesh) to 58 s (47 atoms, 150 k-points) on 16 vCPUs (AMD EPYC), summing to 2.4 min.", "r²SCAN single point (3 atoms, 432 k-points): 6 s on 4 vCPUs (AMD EPYC).", "Together these used 58 vCPU-minutes.", "Its runs, timed or not, include those on the perfect crystal, but not any shared ones behind its element's energy."]}}